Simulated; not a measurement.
{"formula": "Mg4Ir2SnGe", "space_group": "P-6m2", "property": "plasma frequency and Fermi velocity", "method": {"name": "r²SCAN", "program": "The DFT code and BoltzTraP2 26.3.1", "known_error": "In our tests on 28 metals, its plasma frequencies missed the measured ones by 13% in the median and were mostly too high, most of all in the magnets Fe and FeSn, at 1.7 and 2.6 times the measured."}, "notes": ["BoltzTraP2 interpolated the bands from 288 irreducible k-points. The sums over the Fermi surface are at 300 K, without spin–orbit coupling. The plasma frequency is Drude's, unscreened. All electrons are taken to have one mean free path λ, which isn't calculated. Correlations that make electrons heavier are left out."], "structure": {"cell": {"a": 4.414, "c": 8.663}, "sites": [["Mg", "2g", 0, 0, 0.3326], ["Mg", "2h", "1/3", "2/3", 0.1749], ["Ir", "1a", 0, 0, 0], ["Ir", "1d", "1/3", "2/3", 0.5], ["Sn", "1e", "2/3", "1/3", 0], ["Ge", "1f", "2/3", "1/3", 0.5]], "relaxed_in": "r²SCAN", "starting_structure": "a calculated one from the Open Quantum Materials Database"}, "values": {"plasma_frequency_eV": 4.85, "rms_fermi_velocity_1e5_m_per_s": 6.93, "resistivity_times_mean_free_path_1e-16_ohm_m2": 16.6, "lowest_plasma_frequency_eV": 1.89, "highest_plasma_frequency_eV": 5.79, "resistivity_times_mean_free_path_along_best_axis_1e-16_ohm_m2": 12.3, "resistivity_times_mean_free_path_along_worst_axis_1e-16_ohm_m2": 56.2}, "ground_state": {"method": "r²SCAN", "program": "dft", "energy_above_hull_meV_per_atom": 32, "magnetic_order": "none"}, "notes_on_the_results": {"notes": ["The plasma frequency is 5.79 eV in the ab plane and 1.89 along c, with a root mean square of 4.85. On their own k-mesh, these sums have 0.34 states per eV and atom at the Fermi level.", "The resistivity times λ is 12.3 × 10⁻¹⁶ Ω m² in the ab plane and 56.2 along c, with a harmonic mean of 16.6."]}, "run_times": {"this_property": ["r²SCAN single point with band energies, 2 runs (8 atoms, 405 k-points): 20 s (bands at 64 k-points) and 23 s (bands at 135 k-points) on 4 vCPUs (AMD EPYC).", "r²SCAN single point with band energies, 3 runs (8 atoms, 405 k-points): from 12 s (bands at 288 k-points) to 19 s (bands at 320 k-points) on 16 vCPUs (AMD EPYC), summing to 46 s.", "BoltzTraP2, band interpolation and Boltzmann transport, 3 runs (8 atoms): from 6 s (4 bands, 64 irreducible k-points) to 7 s (4 bands, 288 irreducible k-points) on 4 vCPUs (AMD EPYC), summing to 20 s.", "Together these used 16 vCPU-minutes."]}}